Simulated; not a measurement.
{"formula": "Ba2TmRuO6", "space_group": "Fm-3m", "property": "electronic permittivity and Born charges", "method": {"name": "HSE06 perturbation theory, with the ions held, on the structure from r²SCAN, in its magnetic order and averaged over that order's domains", "program": "our DFT code", "known_error": "In our tests of HSE06 on 15 magnetic insulators, beside four in which it gave no value or didn't finish, the electronic permittivity was typically 6% from the measured one, and no crystal's mean error was much over 10%, except in two compounds of Eu, whose values were 20 and 51% too high, but no tested crystal had 4f in the core or had a moment on a 4d or 5d metal."}, "notes": ["The indices and the reflectance, at normal incidence, hold well below the gap and above the vibrations, and the polarisability is by Clausius and Mossotti's relation.", "Tensors have x along a and y in the plane of a and b, and a Born tensor is that of the atom at its site's listed position, with a row for each direction of the field.", "The structure's stability wasn't tested in HSE06.", "The remaining notes are on the crystal's structure and ground state.", "Tm is calculated as trivalent, with its 4f electrons held in the core, so their moment and levels are left out. Its PAW file is pslibrary's, regenerated with an added f projector that was set by agreement with VASP.", "Tm's empty 4f level may really lie below the conduction band, and narrow the gap.", "r²SCAN can choose the wrong magnetic order, or give one to a crystal that really has none."], "caution": "Some of these results are doubtful; see the notes after them.", "values": {"electronic_permittivity": 5.03, "refractive_index": 2.24, "principal_refractive_indices": [2.243, 2.243, 2.243], "birefringence": 0.0, "reflectance_below_the_gap": 0.147, "electronic_polarisability_Å3_per_formula_unit": 19.5, "electronic_permittivity_tensor": [[5.03, 0, 0], [0, 5.03, 0], [0, 0, 5.03]], "born_charges_e": [{"site": "Ba", "mean": 2.75}, {"site": "Tm", "mean": 5.42}, {"site": "Ru", "mean": 6.0}, {"site": "O", "mean": -2.82, "tensor": [[-4.81, 0, 0], [0, -1.82, 0], [0, 0, -1.82]]}]}, "structure": {"cell": {"a": 8.291}, "sites": [["Ba", "8c", 0.25, 0.25, 0.25], ["Tm", "4a", 0, 0, 0], ["Ru", "4b", 0.5, 0.5, 0.5], ["O", "24e", 0.2637, 0, 0]], "relaxed_in": "r²SCAN", "starting_structure": "a calculated one from the Materials Project"}, "ground_state": {"method": "r²SCAN", "program": "our DFT code", "energy_above_hull_meV_per_atom": 0, "magnetic_order_without_4f_moments": "antiferromagnetic"}, "notes_on_the_results": {"notes": ["Where the gap without exact exchange is narrow or closed, as it is here, HSE06's electronic permittivity can be far off.", "The remaining notes are on the crystal's structure and ground state.", "Without a U, the gap in r²SCAN of a compound with moments on an open d shell can be several times too narrow.", "The ground state leaves out spin–orbit coupling, which is strong on Ru, and can change or remove the moments, and with them the order and any gap."]}, "run_times": {"this_property": ["Our DFT code, HSE06 single point (20 atoms, 36 k-points, spin-polarised): 4.0 min on 16 vCPUs (AMD EPYC).", "Our DFT code, HSE06 DFPT permittivity and Born charges with their ground state (20 atoms, 36 k-points, 144-point k-mesh for the field's response in a reduced basis, 2×2×2 k-mesh for the exact exchange in that response, spin-polarised): 59 min on 32 vCPUs (Intel Xeon).", "Together these used 33 vCPU-hours."]}}